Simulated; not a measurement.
{"formula": "CoZrBr6", "space_group": "C2/c", "property": "lattice thermal conductivity", "of": {"temperature_K": 300}, "method": {"name": "the phonons' Boltzmann equation with three-phonon, four-phonon and isotope scattering but none by spins, and wave-like tunnelling between branches, on forces from r²SCAN+U+rVV10", "program": "The DFT code, phono3py 4.13 and FourPhonon 1.3, with our own scripts for the force constants", "known_error": "In our test of r²SCAN+rVV10 near 300 K on 14 crystals of layers or chains, and none of molecules, it was typically a factor of 1.4 from the measured value, and mostly too high. None of those was a metal or a magnet, or held hydrogen."}, "notes": ["The crystal is taken as perfectly ordered, and any mixing of its elements on one kind of site, as in a solid solution, would usually lower the conductivity, and greatly if their masses differ widely.", "The conductivity is a mean over directions, for the perfect lattice as it is at 0 K, whether or not that survives to this temperature.", "The force constants were fitted to the forces in 86 randomly displaced supercells, with Born charges found by perturbation theory with PBEsol+U, on the crystal as relaxed in that, with a U of 3.32 eV on Co.", "Across weak bonds the value is the least sure: in three layered crystals, other random supercells moved it by 11 to 24%, and the ratio of the best direction to the worst by up to 37%.", "The forces are those of the antiferromagnetic state that was calculated, at 0 K. Heat that the spins carry is left out, and so is their scattering of phonons. That scattering would lower the lattice's part, above all where the spins are disordered. In our test at 300 K, MnF₂, MnO and MnTe, and NiO and Fe₂O₃ with a U, came out at 0.7 to 1.4 times their measured conductivities, but Cr₂O₃ at 3.4 times.", "The strongest bonds set the cubic forces' share, which says little of a loosely held atom.", "The carriers' medians are weighted by the heat that each mode carries, and that of the free path needn't be the product of the other two. These medians follow whichever modes still carry the heat, so more scattering can raise them.", "The carriers' speed along a direction is only its part that way, and the figures that name no direction are of the mean.", "Branches are counted from the lowest at each wavevector.", "The phonons' mesh has 450 wavevectors, and a listed mode's share of the heat is that of all its equivalent wavevectors together. The modes nearest Γ also stand for the longer waves that the mesh misses, so their shares, and those of the lowest frequencies, depend on the mesh.", "Tunnelling between branches is in the conductivity, and is left out of the shares of the heat and of the medians.", "An element's sites are numbered in the order in which the structure lists them.", "The heat capacity and the diffusivity too are the vibrations' alone.", "Wavevectors q are in the reciprocal axes of the conventional cell.", "The remaining notes are on the crystal's structure and ground state.", "The crystal's structure is within 0.1 Å of space group P-31c.", "In our tests on five chlorides and bromides, the gap in r²SCAN with a U was up to 1.5 eV too narrow.", "r²SCAN+U+rVV10 can choose the wrong magnetic order, or give one to a crystal that really has none.", "With a U, an order of the d orbitals can distort a crystal far more than it really does."], "caution": "Some of these results are doubtful; see the notes after them.", "values": {"conductivity_W_per_m_K": 1.1, "conductivity_by_axis_W_per_m_K": {"a": 1.4, "b": 1.4, "c": 0.52}, "isotopically_pure_conductivity_W_per_m_K": 1.1, "conductivity_in_100_nm_grains_W_per_m_K": 0.91, "conductivity_by_axis_within_one_100_nm_grain_W_per_m_K": {"a": 1.2, "b": 1.1, "c": 0.4}, "frequency_below_which_heat_is_carried_in_100_nm_grains_cm-1": {"50%": 32, "90%": 65}, "percent_of_heat_by_the_lowest_three_branches_in_100_nm_grains": 53, "lattice_thermal_diffusivity_mm2_per_s": 0.8, "isochoric_heat_capacity_MJ_per_m3_K": 1.38, "heat_carriers": {"median_free_path_nm": 16, "median_speed_km_per_s": 1.5, "median_lifetime_ps": 9.4, "percent_of_heat_capacity_that_carries_half_the_heat": 1.5}, "heat_carriers_along_the_best_direction": {"median_speed_km_per_s": 1.3, "median_lifetime_ps": 8.5, "percent_of_heat_capacity_that_carries_half_the_heat": 1.1}, "heat_carriers_along_the_worst_direction": {"median_speed_km_per_s": 1.2, "median_lifetime_ps": 16, "percent_of_heat_capacity_that_carries_half_the_heat": 0.23}, "frequency_below_which_heat_is_carried_cm-1": {"50%": 29, "90%": 59}, "percent_of_heat_by_frequency_cm-1": {"0 to 20": 30, "20 to 30": 23, "30 to 40": 20, "40 to 50": 11, "50 to 60": 6, "60 to 70": 2, "70 to 80": 2, "80 to 90": 2, "over 90": 4}, "percent_of_heat_by_branch": {"1": 19, "2": 20, "3": 19, "4": 11, "5": 12, "6": 6, "7 to 48": 12}, "modes_that_carry_the_most_heat": [{"branch": 3, "at": "q = (1/9, 0, 0)", "equivalent_wavevectors": 2, "frequency_cm-1": 17, "speed_km_per_s": 3.0, "lifetime_ps": 31, "percent_of_heat": 2.2}, {"branch": 3, "at": "q = (0, 1/5, 0)", "equivalent_wavevectors": 2, "frequency_cm-1": 18, "speed_km_per_s": 3.0, "lifetime_ps": 27, "percent_of_heat": 2.0}, {"branch": 3, "at": "q = (0, 1/5, 1/5)", "equivalent_wavevectors": 4, "frequency_cm-1": 19, "speed_km_per_s": 2.7, "lifetime_ps": 20, "percent_of_heat": 2.0}, {"branch": 3, "at": "q = (1/9, 1/5, 0)", "equivalent_wavevectors": 4, "frequency_cm-1": 24, "speed_km_per_s": 2.8, "lifetime_ps": 16, "percent_of_heat": 1.8}, {"branch": 3, "at": "q = (0, 0, 1/5)", "equivalent_wavevectors": 2, "frequency_cm-1": 13, "speed_km_per_s": 2.3, "lifetime_ps": 40, "percent_of_heat": 1.6}, {"branch": 2, "at": "q = (0, 1/5, 1/5)", "equivalent_wavevectors": 4, "frequency_cm-1": 13, "speed_km_per_s": 1.8, "lifetime_ps": 33, "percent_of_heat": 1.5}, {"branch": 4, "at": "q = (1/9, 1/5, −1/5)", "equivalent_wavevectors": 4, "frequency_cm-1": 25, "speed_km_per_s": 2.7, "lifetime_ps": 15, "percent_of_heat": 1.3}, {"branch": 3, "at": "q = (1/9, 0, 1/5)", "equivalent_wavevectors": 2, "frequency_cm-1": 19, "speed_km_per_s": 2.6, "lifetime_ps": 25, "percent_of_heat": 1.2}], "heat_capacity_weighted_anharmonic_linewidth_percent_of_frequency": 4.1, "cubic_forces_at_classical_thermal_displacements_percent_of_harmonic": 21, "four_phonon_percent_of_heat_carrying_phonons_scattering": 11, "tunnelling_percent_of_conductivity": 13}, "structure": {"cell": {"a": 6.543, "b": 11.38, "c": 12.472, "beta": 90.32}, "sites": [["Co", "4e", 0, 0.0014, 0.25], ["Zr", "4e", 0, 0.3335, 0.25], ["Br", "8f", 0.1494, 0.1659, 0.3725], ["Br", "8f", 0.1716, 0.1582, 0.8705], ["Br", "8f", 0.1775, 0.4938, 0.3713]], "relaxed_in": "r²SCAN+U+rVV10 (U = 2.3 eV on Co)", "starting_structure": "a calculated one, made by putting other elements into a structure from the Materials Project or the Crystallography Open Database and relaxing it with the learned potential PET-OMat"}, "ground_state": {"method": "r²SCAN+U+rVV10", "program": "dft", "energy_above_hull_meV_per_atom": 3, "magnetic_order": "antiferromagnetic"}, "notes_on_the_results": {"notes": ["Those differ slightly, which adds to the error of any difference between the runs, and can by itself fail a check.", "The conductivity would be 11% higher without four-phonon scattering, and 3% lower in the relaxation-time approximation.", "Our own correction for the longest sound waves, which phono3py's mesh samples poorly, gives 9% of the conductivity.", "The grains' walls are taken to scatter every phonon. The conductivity in grains includes 0.15 W/(m K) of tunnelling, which was calculated again with the walls' scattering added to the modes' widths. The values by axis within one grain include tunnelling.", "Tunnelling isn't calculated again for the mean values without four-phonon scattering and with one isotope of each element, but is held at 0.14 W/(m K).", "By the fitted force constants, the lowest optical mode at Γ is 21 cm⁻¹, moving the atoms mostly along b, with 74% of its kinetic energy on Br (25% on Br1 and 25% on Br3), 15% on Zr and 10% on Co; and the lowest mode of the waves that double the cell, at q = (0, 0, 1/2), is 14 cm⁻¹, with 75% of its kinetic energy on Br (26% on Br2 and 25% on Br1), 15% on Zr and 10% on Co. Under 40 cm⁻¹ the fit can be off by tens of cm⁻¹, and can hide a weak instability. A mode can be low because its atoms are heavy, so these shares needn't show which atom is held most loosely.", "At 300 K its phonons are strongly damped. Heat then also shifts their frequencies, which is left out, and can change the value by a third or more.", "A separate calculation of its harmonic spectrum, by frozen waves, found no imaginary mode at its own wavevectors.", "The remaining notes are on the crystal's structure and ground state.", "The crystal's relaxation began in space group P-31c with 16 atoms in the primitive cell, and didn't keep that symmetry."]}, "run_times": {"this_property": ["Drawing of randomly displaced supercells: 2 s on 4 vCPUs (AMD EPYC).", "r²SCAN+U+rVV10 single point, 84 runs (spin-polarised): from 18 s (48 atoms, 2 k-points) to 13 min (80 atoms, 2 k-points) on 16 vCPUs (Intel Xeon), summing to 3.1 h.", "r²SCAN+U+rVV10 single point, 6 runs (2 k-points, spin-polarised): from 9.9 min to 56 min (both of those: 80 atoms) on 16 vCPUs (Intel Xeon), summing to 3.4 h.", "PBEsol+U single point, 4 runs (16 atoms, spin-polarised): from 14 s (12 k-points, light settings) to 38 s (24 k-points) on 4 vCPUs (Intel Xeon), summing to 90 s.", "PBEsol+U search for the lowest filling of the orbitals, 2 runs (16 atoms, 9 k-points, spin-polarised, light settings): 39 s to 2.5 min each on 4 vCPUs (Intel Xeon).", "PBEsol+U relaxation, 2 runs (16 atoms, spin-polarised): 30 s (24 k-points, 9 steps) and 41 s (108 k-points, 2 steps) on 16 vCPUs (Intel Xeon).", "PBEsol+U single point with band energies, 3 runs (16 atoms, 108 k-points, spin-polarised): from 23 s (bands at 10 k-points) to 54 s (bands at 50 k-points) on 16 vCPUs (Intel Xeon), summing to 1.9 min.", "PBEsol+U DFPT permittivity and Born charges with their ground state (16 atoms, 32 k-points, 256-point k-mesh for the field's response in a reduced basis, spin-polarised): 5.0 min on 32 vCPUs (Intel Xeon).", "phono3py and FourPhonon, phonon Boltzmann transport with three-phonon scattering and randomly sampled four-phonon processes, after a fit of force constants to given forces (16 atoms, 450 three-phonon q-points): 6.1 min on 16 vCPUs (AMD EPYC).", "Together these used 109 vCPU-hours."]}}